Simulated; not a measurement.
{"formula": "BiInSe3", "space_group": "Pnma", "property": "spin–orbit splittings at the band edges", "method": {"name": "r²SCAN with spin–orbit coupling", "program": "dft", "known_error": "In our tests on 11 semiconductors with no atom heavier than tellurium, r²SCAN's split-off energies were typically 5% under the measured ones (in Carrier and Wei, arXiv:cond-mat/0403409), while its gaps are usually too narrow, and its spin splittings have had only one test against measurement (Sakano et al., arXiv:1205.3005)."}, "notes": ["The bands, and so the gap, were made self-consistent with spin–orbit coupling, with no atom moved.", "The crystal has an inversion, which with time reversal keeps every level twofold, so no band's spins are split.", "Coordinates of k are in the reciprocal axes of the conventional cell.", "The remaining notes are on the crystal's structure and ground state.", "Without spin–orbit coupling, the gap in r²SCAN+rVV10 of a compound of Pb, Bi or Po can be far wider than the real one, as it is in PbTe and Bi₂Te₃.", "With spin–orbit coupling a gap in r²SCAN+rVV10 is usually too narrow, so it needn't be nearer the real one than the gap without."], "caution": "The crystal's structure or ground state is in some doubt; see the notes after the results.", "structure": {"cell": {"a": 9.821, "b": 4.073, "c": 13.677}, "sites": [["Bi", "4c", 0.0224, 0.25, 0.1474], ["In", "4c", 0.1523, 0.25, 0.5446], ["Se", "4c", -0.0003, 0.25, 0.3822], ["Se", "4c", 0.1634, 0.25, 0.9716], ["Se", "4c", 0.3023, 0.25, 0.7094]], "relaxed_in": "r²SCAN+rVV10", "starting_structure": "a calculated one from the Alexandria database"}, "values": {"r²SCAN_gap_without_the_coupling_eV": 1.41, "r²SCAN_gap_with_the_coupling_eV": 1.02, "valence_top_at": "near k = (0.08, 0.18, 0)", "conduction_bottom_at": "Γ", "valence_spin_splitting_meV": 0, "valence_spin_splitting_coefficient_α_eV_Å": 0, "conduction_spin_splitting_meV": 0, "conduction_spin_splitting_coefficient_α_eV_Å": 0}, "measured": ["Measured on InBiSe3 (alloy, R-3m): band gap 0.85 eV (film, optical)."], "ground_state": {"method": "r²SCAN+rVV10", "program": "dft", "energy_above_hull_meV_per_atom": 0, "magnetic_order": "none"}, "notes_on_the_results": {"notes": ["Without the coupling, neither edge is a threefold level that lies clear of the other bands, so no split-off energy is given.", "The remaining notes are on the crystal's structure and ground state.", "The ground state's band edges weren't searched for again with spin–orbit coupling, so its gap with that may be too wide."]}, "run_times": {"this_property": ["r²SCAN single point, 2 runs (20 atoms): 14 s (20 k-points) and 31 s (72 k-points) on 4 vCPUs (AMD EPYC).", "r²SCAN single point with band energies, 2 runs (20 atoms, 20 k-points): 12 s (bands at 18 k-points) and 18 s (bands at 43 k-points) on 16 vCPUs (AMD EPYC).", "r²SCAN single point with band energies (20 atoms, 20 k-points, bands at 10 k-points): 26 s on 4 vCPUs (AMD EPYC).", "r²SCAN+SOC single point with band energies (20 atoms, 20 k-points, with a search for the band edges over many further k-points): 33 s on 16 vCPUs (AMD EPYC).", "Together these used 22 vCPU-minutes."]}}